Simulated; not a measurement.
{"formula": "InPO4·2H2O", "space_group": "P2_1/c", "property": "surface energy and band edges", "of": {"face": "(0 0 1)", "termination": "H (out of OH2), with OH (out of OH2) at 0.45 Å, O at 0.72 Å, O at 1.67 Å, P at 1.79 Å, InOH at 2.13 Å, O2H at 2.37 Å, O2H at 2.56 Å, InOH at 2.80 Å, P at 3.13 Å, O at 3.26 Å, O at 4.20 Å and OH2 at 4.45 Å beneath it as cut"}, "method": {"name": "r²SCAN on a slab, with HSE06 for the band edges that are marked so", "program": "dft", "known_error": "In our tests on ten faces, ionisation energies were on average 0.4 eV off in HSE06 and 0.8 in r²SCAN, and up to 1.1 and 1.7 too low (MgO), and seven faces' affinities 0.3 and 0.4 eV off on average, and up to 0.9 and 1.2; the surface energy is untested."}, "notes": ["The band edges are the crystal's own, and leave out the face's states in the gap.", "The cut isn't flat, but goes round some atoms.", "The slab is bare and stoichiometric. A learned potential (PET-OMat) chose its cut and starting positions, from which r²SCAN relaxed it, with its middle held. A reconstruction may have been missed.", "The remaining notes are on the crystal's structure and ground state.", "The gap in r²SCAN is typically 20 to 30% too narrow, by our tests."], "caution": "The crystal's structure or ground state is in some doubt; see the notes after the results.", "structure": {"cell": {"a": 5.385, "b": 10.391, "c": 10.084, "beta": 118.81}, "sites": [["In", "4e", 0.1229, 0.1714, 0.2111], ["H", "4e", 0.0869, 0.0394, 0.7419], ["H", "4e", 0.3751, 0.1546, 0.5288], ["H", "4e", 0.3589, 0.5466, 0.2891], ["H", "4e", 0.4035, 0.6857, 0.0258], ["P", "4e", 0.2676, 0.6431, 0.6742], ["O", "4e", 0.06, 0.6666, 0.7362], ["O", "4e", 0.161, 0.7091, 0.5193], ["O", "4e", 0.1506, 0.5501, 0.2402], ["O", "4e", 0.2961, 0.4966, 0.66], ["O", "4e", 0.42, 0.1377, 0.447], ["O", "4e", 0.4413, 0.2011, 0.7146]], "relaxed_in": "r²SCAN", "starting_structure": "a measured one from the Crystallography Open Database", "slab": {"atoms": 144, "thickness_A": 26.5, "surface_cell": {"a": 5.39, "b": 10.39, "gamma": 90.0}}}, "values": {"surface_energy_J_per_m2": 0.43, "ionisation_energy_eV": 8.14, "electron_affinity_eV": 3.32, "ionisation_energy_hse06_eV": 9.03, "electron_affinity_hse06_eV": 2.99, "gap_at_face_eV": 4.1, "filled_surface_states_above_valence_top_eV": 0.72, "tensile_surface_stress_averaged_over_directions_N_per_m": 0.7, "outer_atoms_move_out_from_slab_middle_A": {"H": -0.12}}, "ground_state": {"method": "r²SCAN", "program": "dft", "energy_above_hull_meV_per_atom": 0, "magnetic_order": "none"}, "notes_on_the_results": {"notes": ["The cut breaks 3.6 In–O (2.11 Å) bonds per nm², besides 3.6 H···O (1.80 Å) hydrogen bonds, for the two new faces together.", "The remaining notes are on the crystal's structure and ground state.", "The crystal's relaxation moved far from the starting structure."]}, "run_times": {"this_property": ["The learned potential PET-OMat, first guess at the structure, which DFT may not use (48 atoms): 11 s on 4 vCPUs (Intel Xeon).", "The learned potential PET-OMat, screening and relaxations of candidate slabs, 5 runs: from 15 s (at most 128 atoms) to 18 min (at most 200 atoms, 10 faces) on 16 vCPUs, summing to 36 min.", "r²SCAN relaxation in a fixed cell, 6 runs (cell with vacuum): from 17 s (48 atoms, 6 k-points, 8 steps) to 2.8 min (240 atoms, 4 k-points, 9 steps) on 16 vCPUs (AMD EPYC), summing to 6.4 min.", "r²SCAN single point, 12 runs: from 8 s (48 atoms, 6 k-points, cell with vacuum) to 92 s (240 atoms, 6 k-points, cell with vacuum) on 16 vCPUs, summing to 5.6 min.", "r²SCAN single point with band energies, 3 runs (cell with vacuum): from 45 s (96 atoms, 12 k-points, bands at 29 k-points) to 2.8 min (240 atoms, 6 k-points, bands at 17 k-points) on 16 vCPUs (AMD EPYC), summing to 5.0 min.", "r²SCAN single point with band energies, 2 runs (48 atoms, bands at 1 k-point): 16 s (16 k-points) and 17 s (12 k-points) on 4 vCPUs (AMD EPYC).", "HSE06 single point, 4 runs: from 18 s (48 atoms, 12 k-points) to 2.4 min (144 atoms, 4 k-points, cell with vacuum) on 16 vCPUs (AMD EPYC), summing to 5.4 min.", "Together these used 16 vCPU-hours.", "These runs were for 3 cuts of its faces together."]}}